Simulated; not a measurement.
{"formula": "CdS", "space_group": "Fm-3m", "property": "point defect", "of": {"defect": "Cd vacancy"}, "method": {"name": "r²SCAN supercell at one k-point, searched from several starting structures in PBEsol, corrected for its size, and set against HSE06's band edges", "program": "VASP 6.6.1, with our DFT code for the band edges and the permittivity, and pydefect 0.10.1 for the correction"}, "notes": ["The remaining notes are on the crystal's structure and ground state.", "A real form can lie above another if it is made at high pressure or temperature. DFT can also misrank two forms, as r²SCAN puts rutile above anatase, and hcp Co above bcc."], "caution": "Some of these results are doubtful; see the notes after them.", "structure": {"cell": {"a": 5.453}, "sites": [["Cd", "4a", 0, 0, 0], ["S", "4b", 0.5, 0.5, 0.5]], "relaxed_in": "r²SCAN", "starting_structure": "a calculated one from the Materials Project"}, "values": {"host_band_gap_eV": 1.24, "stable_charges": [4, 2, -2], "further_charges_may_be_stable": true, "transition_levels": [{"charges": "+4/+2", "above_valence_band_eV": 0.29, "below_conduction_band_eV": 0.94}, {"charges": "+2/-2", "above_valence_band_eV": 0.62, "below_conduction_band_eV": 0.61}], "formation_energy_with_fermi_level_at_valence_band_top_eV": {"+4": -0.35, "+2": 0.23, "+1": 1.23, "0": 1.72, "-2": 2.73}, "formation_energy_with_fermi_level_in_mid_gap_eV": 1.47, "growth_for_these_energies": {"favours_the_defect": "most", "chemical_potentials_from_elements_at_0_K_eV": {"Cd": -1.45}, "in_equilibrium_with": ["solid CdS₂ from the Materials Project"]}, "opposite_growth": {"chemical_potentials_from_elements_at_0_K_eV": {"Cd": 0.0}, "in_equilibrium_with": ["elemental Cd"], "adds_to_formation_energy_eV": 1.45}}, "ground_state": {"method": "r²SCAN", "program": "our DFT code", "energy_above_hull_meV_per_atom": 80, "magnetic_order": "none"}, "notes_on_the_results": {"notes": ["Charges from +4 to −2 were calculated, in a supercell of 54 atoms whose images lie 11.6 Å apart. There, at one mean-value k-point, away from Γ, VASP relaxed 31 defect structures with PBEsol, and then, with r²SCAN, the best at each charge that the defect held. A relaxation stops, often at its first step in the second functional, once it is predicted to gain under 4 meV more in the first or 8 meV in the second, and that gain is counted. One that runs out of steps may have up to 50 meV left. The size correction (after Kumagai and Oba) uses a static permittivity of 29.", "Aligned by the mean electrostatic potential, HSE06's valence-band top lies 0.37 eV below r²SCAN's, and its conduction-band bottom 0.14 eV above r²SCAN's, whose gap is 0.72 eV with the supercell's settings. Unless it is said below, a deep level stays put while those edges move, so its depth changes by that edge's shift.", "The level (+4/+2) takes more than one electron at once, but there the charge +3 lies 0.04 eV higher, so near that a negative U isn't shown. The level (+2/−2) is where those two charges cross, but the charge −1 may be stable between them, since its hole might trap itself in so polar a crystal, and no distortion that would trap it was calculated. Whatever that state's energy, the charges 0 and −2 cross 0.51 eV above the valence-band top and 0.73 eV below the conduction-band bottom. The charge of +2 may not be stable at all, since the state at a charge of −1 may lie lower.", "At a charge of −2, its 6 nearest S (at first 2.73 Å away) move about 0.1 Å outwards. At a charge of +2, one S atom nearby moves 2.4 Å, into the empty site, and then has 2 S at 2.09 Å. At a charge of +4, one S atom nearby moves 3.0 Å, into the empty site, and then has 3 S at 2.06 to 2.11 Å.", "At a charge of 0 it or the atoms near it can rearrange, but the best such structure that was found misses being stable by 0.23 eV where it comes nearest: one S atom nearby moves 1.3 Å towards the site, and then has 1 S at 2.12 Å and 1 Cd at 2.56 Å.", "At a charge of +4 the defect can capture an electron from the conduction-band bottom, which frees 0.91 eV. Its luminescence isn't settled, since its level (+4/+3) turns on whether one of its orbitals moves with a band edge, which is in doubt, so these numbers are only for information. The atoms then move, by 13.2 amu^½ Å in mass-weighted distance, and give 1.21 eV to phonons, which is more than that, so it gives off no light. Of that relaxation, 0.24 eV is the correction for the cell's size, mostly for the ions' polarisation beyond it. The motion and its forces are only those within the cell. By the forces that set off that motion, the phonons' mean energy is 17 meV, and so the Huang–Rhys factor is 69. The two states' parabolas cross 0.02 eV up, which is the classical barrier to capture without light. Any error in HSE06's gap passes into these energies. This capture is at the level (+4/+3), 0.33 eV above the valence-band top and 0.91 eV below the conduction-band bottom. That isn't among the levels above, since the state at a charge of +3 misses being stable by 0.04 eV where it comes nearest. In that state, with one unpaired electron and 39% of the atoms' spin on two S, one S atom nearby moves 2.6 Å, into the empty site, and then has 2 S at 2.05 Å.", "At a charge of 0 or above, the vacancy's holes can bond the anions around it in many ways. So further starting structures brought those anions together, or moved one towards the empty site. The most promising new structures, if any, were also relaxed in r²SCAN, and count where it finds them clearly lower. A still lower one isn't ruled out. That near the valence-band top, and at so high a charge, (+4/+2) may not lie in the gap at all, given the error of the correction for the cell's size.", "These further numbers aren't settled. By r²SCAN's own states, at +4, +3, +2, +1, 0 and −2, (+2/−2) lies 0.61 eV below the conduction-band bottom. With a calculated band mass of 0.54 free-electron masses, a hydrogen-like model would bind the hole at a charge of −1 by roughly 0.035 eV.", "These numbers aren't settled, and are only for information. With the Fermi level at the valence-band top, the formation energy came out at −0.02 eV at a charge of +3.", "With the Fermi level less than 0.09 eV above the valence-band top its energy is below zero, so it would form until it had pushed the Fermi level back.", "The level (+4/+2) lies inside r²SCAN's own valence band, and would leave the gap if it moved with that edge to HSE06's. At a charge of +4 it has in effect become S on Cd's site beside a vacancy of S. No barrier to that change was calculated, so a plain vacancy may persist, with other levels. Only the nearest neighbours are listed, so longer bonds may be left out.", "The remaining notes are on the crystal's structure and ground state.", "The crystal lies 80 meV per atom above another structure of this formula, a measured one (COD 1011054) in space group P6_3mc.", "At its size, the gap in r²SCAN is typically 20 to 40% too narrow, by our tests, and can be under half the real one."], "on_the_method": {"known_error": "This sort of defect wasn't checked systematically, but donors' levels deeper than 0.1 eV were 0.4 eV from measured ones on average, and anion vacancies' 0.6 eV; formation energies were 0.5 eV off for Schottky and Frenkel pairs, nearly all in halides, and a like calculation of neutral oxygen vacancies was 0.8 eV off."}}, "run_times": {"this_property": ["Our DFT code, r²SCAN single point (2 atoms, 6×6×6 k-mesh): 4 s on 4 vCPUs (Intel Xeon Platinum 8259CL).", "Our DFT code, HSE06 single point with band energies (2 atoms, 7×7×7 k-mesh, bands at 3 k-points): 32 s on 16 vCPUs (AMD EPYC).", "Our DFT code, r²SCAN single point with band energies (2 atoms, 432 k-points, bands at 4 k-points): 4 s on 4 vCPUs (AMD EPYC).", "Our DFT code, r²SCAN DFPT Γ-point phonons, permittivity and Born charges with their ground state (2 atoms, 7×7×7 k-mesh, further k-points of its own for the field's response): 11 s on 4 vCPUs (AMD EPYC).", "pydefect, finite-size charge corrections, 34 runs: 2 to 4 s each on 4 vCPUs, summing to 89 s.", "Its runs, timed or not, include those on the perfect crystal, and any on an element, but not those behind its hull of competing phases."]}}